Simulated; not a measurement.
{"formula": "NaHgReO4", "space_group": "Cmcm", "property": "electric field gradients and quadrupole couplings", "method": {"name": "r²SCAN+rVV10", "program": "dft", "known_error": "These runs use's own PAW data, which differ from the ground state's."}, "notes": ["The gradients are for atoms at rest. Vzz is the tensor's principal value of largest size. A coupling is the size of eQVzz/h, for the isotope's tabulated quadrupole moment Q (Stone, IAEA, INDC(NDS)-0833, 2021). A site's number counts its element's sites in the structure's order.", "Spin–orbit coupling is left out, which can move the gradients at and beside Hg and Re. In our tests it moved some heavy elements' by next to nothing, and Bi's in Bi₂Se₃ by over half.", "We haven't compared a gradient at Hg with measurement, so the known error doesn't cover it.", "The remaining notes are on the crystal's structure and ground state.", "The gap in r²SCAN+rVV10 is typically 20 to 30% too narrow, by our tests."], "caution": "Some of these results are doubtful; see the notes after them.", "structure": {"cell": {"a": 6.927, "b": 10.823, "c": 7.179}, "sites": [["Na", "4c", 0, 0.0776, 0.25], ["Hg", "4c", 0, 0.4186, 0.25], ["Re", "4c", 0, 0.77, 0.25], ["O", "8f", 0, 0.1333, 0.5581], ["O", "8g", 0.2014, 0.6763, 0.25]], "relaxed_in": "r²SCAN+rVV10", "starting_structure": "a calculated one from the Alexandria database"}, "values": {"sites": {"Na": {"Vzz_1e21_V_per_m2": -1.08, "asymmetry": 0.97, "isotope": "23Na", "quadrupole_coupling_size_MHz": 2.72, "highest_NQR_line_MHz": 1.56}, "Hg": {"Vzz_1e21_V_per_m2": -3.29, "asymmetry": 0.01, "Vzz_axis": "along b", "isotope": "201Hg", "quadrupole_coupling_size_MHz": 30.8, "highest_NQR_line_MHz": 15.4}, "Re": {"Vzz_1e21_V_per_m2": 7.56, "asymmetry": 0.84, "isotope": "187Re", "quadrupole_coupling_size_MHz": 355, "highest_NQR_line_MHz": 96.2}, "O1": {"Vzz_1e21_V_per_m2": 2.66, "asymmetry": 0.06, "isotope": "17O", "quadrupole_coupling_size_MHz": 1.65, "highest_NQR_line_MHz": 0.493}, "O2": {"Vzz_1e21_V_per_m2": 2.21, "asymmetry": 0.12, "isotope": "17O", "quadrupole_coupling_size_MHz": 1.37, "highest_NQR_line_MHz": 0.409}}}, "ground_state": {"method": "r²SCAN+rVV10", "program": "dft", "energy_above_hull_meV_per_atom": 106, "magnetic_order": "none"}, "notes_on_the_results": {"notes": ["Where the asymmetry is near 1, Vzz's sign and axis say little.", "The remaining notes are on the crystal's structure and ground state.", "The crystal's relaxation began in space group P2_1/m with 14 atoms in the primitive cell, and ended within 0.03 Å of the higher symmetry of space group Cmcm.", "The crystal's strongest bonds, judged by their lengths, formed layers before its relaxation, and now form a three-dimensional network."]}, "run_times": {"this_property": ["r²SCAN+rVV10 single point with electric field gradients (14 atoms, 144 k-points): 40 s on 4 vCPUs (Intel Xeon)."]}}